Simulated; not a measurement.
{"formula": "Cu2ZnSiTeS3", "space_group": "Cm", "property": "piezoelectric response", "method": {"name": "r²SCAN, from the Berry phases and stresses of strained cells, the Born charges and the vibrations at Γ, at 0 K", "program": "dft", "known_error": "In our tests of r²SCAN on three crystals like wurtzite, d₃₃ was 2 to 20% from the measured one, and a soft crystal's coefficients, or those whose electrons' and atoms' parts largely cancel, can be much further off."}, "notes": ["The coefficients are the independent ones of one domain, in Voigt's notation, with x along a and y in the plane of a and b. e is for a held strain, and d for a free crystal.", "The values leave out spin–orbit coupling.", "The remaining notes are on the crystal's structure and ground state.", "r²SCAN puts Cu's and Ag's filled d levels too high, so such a compound's gap is typically 0.6 to 1.1 eV too narrow, and can close."], "caution": "Some of these results are doubtful; see the notes after them.", "structure": {"cell": {"a": 7.723, "b": 7.565, "c": 6.612, "beta": 124.77}, "sites": [["Cu", "4b", 0, 0.2187, 0], ["Zn", "2a", 0.4912, 0, 0.46], ["Si", "2a", 0.9632, 0, 0.4617], ["Te", "2a", 0.3554, 0, 0.7403], ["S", "2a", 0.8618, 0, 0.7052], ["S", "4b", 0.3581, 0.2681, 0.2246]], "relaxed_in": "r²SCAN", "starting_structure": "a calculated one from the Open Quantum Materials Database"}, "values": {"largest_longitudinal_e_C_per_m2": 0.14, "largest_longitudinal_d_pC_per_N": 1.8, "largest_shear_d_pC_per_N": 2.4, "size_of_hydrostatic_d_pC_per_N": 0.6, "largest_longitudinal_g_mV_m_per_N": 21.0, "largest_thickness_coupling_k2_percent": 0.2, "largest_shear_thickness_coupling_k2_percent": 0.2, "largest_clamped_film_e31f_C_per_m2": 0.08, "largest_harvesting_figure_GPa": 0.1, "e_C_per_m2": {"e11": -0.03, "e12": -0.02, "e13": -0.07, "e15": 0.07, "e24": -0.04, "e26": -0.01, "e31": 0.02, "e32": -0.02, "e33": 0.08, "e35": -0.02}, "d_pC_per_N": {"d11": 0.2, "d12": 0.3, "d13": -1.0, "d15": 1.6, "d24": -0.9, "d26": -0.8, "d31": -0.3, "d32": -0.8, "d33": 1.5, "d35": -0.4}, "elastic_constants_GPa": {"C11": 139, "C12": 36.5, "C13": 61.7, "C22": 121, "C23": 63.6, "C33": 106, "C44": 47.9, "C55": 46.4, "C66": 21.8, "C15": -0.4, "C25": -2.4, "C35": 0.5, "C46": -1.7}}, "ground_state": {"method": "r²SCAN", "program": "dft", "energy_above_hull_meV_per_atom": 50, "magnetic_order": "none"}, "notes_on_the_results": {"notes": ["The longitudinal e is largest in size along (x, y, z) = (−0.62, 0.00, 0.79), at +0.14 C/m². Of that, −0.48 comes from the electrons with the atoms held, and +0.62 from the atoms' shifts.", "A plate's most nearly longitudinal thickness vibration has a coupling k² of up to 0.2%, with the plate's normal along (x, y, z) = (−0.52, 0.00, 0.85). Along it, the static permittivity with the cell held is 9.7, and the stiffness against stretching is 127 GPa. A shear thickness vibration's k² is up to 0.2%, with the normal along (x, y, z) = (−0.94, 0.00, 0.35). Its motion is along (x, y, z) = (0.37, 0.00, 0.93), with an e of 0.08 C/m² in size and a stiffness at zero field of 39.1 GPa. The static permittivity along that normal is 10.1.", "In a film that its substrate holds in the plane, the transverse coefficient e₃₁,f, which is the charge on its faces for a stretch in the plane, is up to 0.08 C/m² in size, with the film's normal along (x, y, z) = (−0.73, 0.64, 0.25). With that normal, e₃₁,f is +0.08 C/m² for a stretch along (x, y, z) = (−0.17, −0.52, 0.84), against −0.04 for one across that. Of the +0.08, −0.44 comes from the electrons with the atoms held, and +0.52 from the atoms' shifts. The harvesting figure e₃₁,f²/ε is up to 0.1 GPa, with the normal along (x, y, z) = (−0.73, 0.64, 0.25), where the film's relative permittivity is 10.4.", "In size, the largest longitudinal d is 1.8 pC/N, along (x, y, z) = (−0.37, 0.00, 0.93). The largest voltage coefficient g of a plate with electrodes on its faces, which is d over the free crystal's permittivity, both along its normal, is 21.0 mV m/N, along (x, y, z) = (−0.36, 0.00, 0.93). The largest shear coefficient of any cut is 2.4 pC/N in size, with the field along (x, y, z) = (−0.88, 0.00, 0.48), and the shear in a plane that contains the field. The hydrostatic coefficient, which is the polarisation that an equal pressure on all sides gives, is 0.6 pC/N in size.", "The electrons' and the atoms' parts largely cancel, so e and the figures that follow from it are rough."]}, "run_times": {"this_property": ["r²SCAN DFPT Γ-point phonons, permittivity and Born charges with their ground state (8 atoms, 128 k-points, further k-points of its own for the field's response): 55 s on 16 vCPUs (AMD EPYC).", "r²SCAN single point with Berry-phase polarisation, 9 runs (8 atoms, 180 k-points): 38 to 72 s each on 4 vCPUs (AMD EPYC), summing to 7.4 min.", "Together these used 44 vCPU-minutes."]}}